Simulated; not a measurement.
{"formula": "Zn2OS", "space_group": "I-42d", "property": "point defect", "of": {"defect": "F on S's site"}, "method": {"name": "DD-RSH-CAM supercell at one k-point, with the atoms held where r²SCAN left them after a search in PBEsol, and corrected for its size", "program": "VASP 6.6.1, with our DFT code for the band gap and the permittivities, and pydefect 0.10.1 for the correction", "known_error": "Seventeen donors' levels were 0.19 eV from measured ones on average, but the six deeper than 0.1 eV were 0.4 off and the worst 1.7."}, "notes": ["Charges from +1 to −1 were calculated, in a supercell of 64 atoms whose images lie 9.9 Å apart. There, at one mean-value k-point, away from Γ, VASP relaxed eleven defect structures with PBEsol, and then, with r²SCAN, the best at each charge that the defect held. A relaxation stops, often at its first step in the second functional, once it is predicted to gain under 4 meV more in the first or 8 meV in the second, and that gain is counted. One that runs out of steps may have up to 50 meV left. The size correction (after Kumagai and Oba) uses a static permittivity of 9.4 to 9.7 by axis.", "Only the nearest neighbours are listed, so longer bonds may be left out.", "The remaining notes are on the crystal's structure and ground state.", "The gap of an oxide of Zn, Cd, In or tetravalent Sn in r²SCAN is often half the real one."], "caution": "Some of these results are doubtful; see the notes after them.", "values": {"host_band_gap_eV": 3.34, "stable_charges": [1, 0], "transition_levels": [{"charges": "+1/0", "above_valence_band_eV": 3.31, "below_conduction_band_eV": 0.03, "kind": "shallow donor"}]}, "structure": {"cell": {"a": 4.958, "c": 9.901}, "sites": [["Zn", "8d", 0.1943, 0.25, 0.125], ["O", "4a", 0, 0, 0], ["S", "4b", 0, 0, 0.5]], "relaxed_in": "r²SCAN", "starting_structure": "a calculated one from the Open Quantum Materials Database"}, "ground_state": {"method": "r²SCAN", "program": "our DFT code", "energy_above_hull_meV_per_atom": 65, "magnetic_order": "none"}, "notes_on_the_results": {"notes": ["VASP then ran DD-RSH-CAM on three of the defect's structures and on the perfect cell, with the atoms held. Those are the states that were stable in r²SCAN or might become so, and the hybrid hasn't tested any other charge. The valence-band top is the perfect cell's highest level, moved by r²SCAN's step from its k-point to the true top, and the gap of 3.3 eV is DD-RSH-CAM's by our DFT code. DD-RSH-CAM's share of exact exchange falls from 100% at short range to 19% at long range, which is the inverse of the crystal's electronic permittivity, and is half way between at 0.4 Å.", "As the Fermi level rises through the gap, the defect's charge goes from +1 to 0. (+1/0) is shallow: no deeper state of its electron was found, and a hydrogen-like model with a calculated band mass of 0.19 free-electron masses binds it by roughly 0.029 eV. No negative state was found to be stable in the gap (though the crossing (+1/−1) lies only 0.18 eV inside the conduction band).", "Counting from the valence-band top, the study from r²SCAN's energies, in HSE06's gap of 2.6 eV, has (+1/0) shallow, about 0.029 eV from the conduction-band bottom by a hydrogen-like model.", "At a charge of +1, it has 3 Zn at 2.15 to 2.24 Å, where S had 4 Zn at 2.32 Å (of which 1 Zn is now 2.85 Å away), and lies 0.3 Å off the site.", "In DD-RSH-CAM some of the charge is in a band at a charge of 0, so that state is left out.", "At a charge of −1 the extra electrons spread widely from each of the search's usual starting structures that settled in PBEsol, whose conduction band lies too low. So three distorted starting structures were relaxed again at a k-point where that band lies 0.97 eV higher. The lowest structure that kept those electrons localised was relaxed in r²SCAN at the usual k-point, and kept them there too.", "These further numbers aren't settled. A state at a charge of 0 isn't counted, since some of the charge is in a band. If it is counted, then by DD-RSH-CAM's own states, at +1, 0 and −1, (+1/0) lies 0.15 eV inside the conduction band. The energy of so spread an electron depends on the cell. At its one k-point, the perfect crystal's lowest empty level lies 0.95 eV above the conduction-band bottom, and the electron gains up to 0.35 eV by exchange with itself.", "A shallow level's depth isn't the hybrid's own, since the model takes its mass and permittivity from the study in r²SCAN. In our tests on nine oxides of Zn, Cd or main-group metals, DD-RSH-CAM's gap was always wider than the measured one, by 0.7 eV on average. So this gap may be too wide, and levels may lie nearer one edge or both than is given."]}, "run_times": {"this_property": ["Our DFT code, r²SCAN DFPT permittivity and Born charges with their ground state (8 atoms, 128 k-points, further k-points of its own for the field's response): 29 s on 4 vCPUs (AMD EPYC 9R45).", "Our DFT code, RPA@r²SCAN dielectric matrix at one q-point with its ground state (8 atoms, 9 k-points, 1,092 empty bands, 150 eV screening cutoff): 15 s on 16 vCPUs (AMD EPYC).", "Our DFT code, DD-RSH-CAM single point (8 atoms, 75 k-points): 17 s on 16 vCPUs (AMD EPYC).", "Our DFT code, DD-RSH-CAM's screened stand-in single point with band energies (8 atoms, 75 k-points, bands at 1 k-point): 22 s on 16 vCPUs (AMD EPYC).", "Our DFT code, r²SCAN single point (8 atoms, 75 k-points): 6 s on 4 vCPUs (Intel Xeon).", "Our DFT code, HSE06 single point with band energies (8 atoms, 75 k-points, bands at 1 k-point): 17 s on 16 vCPUs (AMD EPYC).", "Our DFT code, r²SCAN single point with band energies (8 atoms, 147 k-points, bands at 4 k-points): 8 s on 4 vCPUs (AMD EPYC).", "Our DFT code, r²SCAN DFPT Γ-point phonons, permittivity and Born charges with their ground state (8 atoms, 128 k-points, 432-point k-mesh for the density and further k-points of its own for the field's response): 28 s on 16 vCPUs (AMD EPYC).", "pydefect, finite-size charge corrections, 12 runs: 2 to 3 s each on 4 vCPUs, summing to 28 s.", "Its runs, timed or not, include those on the perfect crystal, and the semilocal search for the defect's structures."]}}